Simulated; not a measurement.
{"formula": "MgFe6Ge6", "space_group": "P6/mmm", "property": "electric field gradients and quadrupole couplings", "method": {"name": "r²SCAN", "program": "dft", "known_error": "In our tests on 74 crystals, none a known magnet or with a U, 83 quadrupole couplings lay typically 10% from the measured ones, but small ones can be far off, and in four salts with nearly degenerate d orbitals Fe's Mössbauer splittings were mostly 1.6 to 3 times too large."}, "notes": ["The gradients are for atoms at rest. Vzz is the tensor's principal value of largest size. A coupling is the size of eQVzz/h, for the isotope's tabulated quadrupole moment Q (Stone, IAEA, INDC(NDS)-0833, 2021). A site's number counts its element's sites in the structure's order.", "The gradients are those of the magnetic state, whose order, uneven filling of the orbitals or slight distortion can give a site a gradient or an asymmetry that the structure's symmetry forbids. Where it makes a site's atoms differ, the largest is given. An NQR line leaves out the hyperfine field of that order, which would split it.", "The remaining notes are on the crystal's structure and ground state.", "r²SCAN puts the magnetic metals Cr, Fe and Co too low in energy beside many of their compounds, so one that has been made can seem unstable, most of all where that element is among its competing phases.", "r²SCAN can give a metal moments that are too large, or that the real one lacks, and can choose the wrong order."], "caution": "Some of these results are doubtful; see the notes after them.", "structure": {"cell": {"a": 5.065, "c": 8.099}, "sites": [["Mg", "1a", 0, 0, 0], ["Fe", "6i", 0.5, 0, 0.2489], ["Ge", "2c", "1/3", "2/3", 0], ["Ge", "2d", "1/3", "2/3", 0.5], ["Ge", "2e", 0, 0, 0.3407]], "relaxed_in": "r²SCAN", "starting_structure": "a measured one from the Crystallography Open Database"}, "values": {"sites": {"Mg": {"Vzz_1e21_V_per_m2": -0.41, "asymmetry": 0.0, "Vzz_axis": "along c (towards a neighbouring Ge)", "isotope": "25Mg", "quadrupole_coupling_size_MHz": 1.96, "highest_NQR_line_MHz": 0.587}, "Fe": {"Vzz_1e21_V_per_m2": -4.12, "asymmetry": 0.37}, "Ge1": {"Vzz_1e21_V_per_m2": -14.2, "asymmetry": 0.0, "isotope": "73Ge", "quadrupole_coupling_size_MHz": 67.4, "highest_NQR_line_MHz": 11.2}, "Ge2": {"Vzz_1e21_V_per_m2": -14.8, "asymmetry": 0.0, "isotope": "73Ge", "quadrupole_coupling_size_MHz": 70.0, "highest_NQR_line_MHz": 11.7}, "Ge3": {"Vzz_1e21_V_per_m2": -0.58, "asymmetry": 0.0, "isotope": "73Ge", "quadrupole_coupling_size_MHz": 2.75, "highest_NQR_line_MHz": 0.458}}}, "ground_state": {"method": "r²SCAN", "program": "dft", "energy_above_hull_meV_per_atom": 25, "magnetic_order": "antiferromagnetic"}, "notes_on_the_results": {"notes": ["At Fe, Ge1, Ge2 and Ge3, a coarser mesh of k-points may change the gradient by up to a quarter, or by 0.04 × 10²¹ V/m² where it is small."]}, "run_times": {"this_property": ["r²SCAN single point with electric field gradients, 2 runs (13 atoms, spin-polarised): 29 s (600 k-points) and 81 s (1,352 k-points) on 16 vCPUs."]}}